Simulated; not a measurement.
{"formula": "BaAu6Sn8", "space_group": "R-3", "property": "Bader charges", "method": {"name": "r²SCAN, with Bader's analysis of the density", "program": "our DFT code", "known_error": "In our tests on over 100 crystals, our DFT code's and VASP's mean charges of an element differed by 0.01 e in the median, and by about 0.3 e at most, in perchlorates, where our DFT code's match a calculation with all the electrons."}, "notes": ["Sites are numbered by element in the order of the structure's list, and are given only where an element's atoms differ by 0.05 e or more.", "A Bader charge is not an oxidation state: in a salt it's usually smaller, and in an alloy it also counts how the atoms share the space.", "Our own script averages the atoms' charges, and gives any maximum of the density on a bond between two like atoms of a non-metal or metalloid to those atoms.", "Electrons between the atoms, as in an electride, count as an atom's unless the density has a maximum there.", "The values leave out spin–orbit coupling."], "structure": {"cell": {"a": 7.983, "c": 21.852}, "sites": [["Ba", "3a", 0, 0, 0], ["Au", "18f", 0.001, 0.3044, 0.2452], ["Sn", "6c", 0, 0, 0.3212], ["Sn", "18f", -0.0019, 0.3575, 0.7818]], "relaxed_in": "r²SCAN", "starting_structure": "a calculated one from the Alexandria database"}, "values": {"mean_charges_e": {"Ba": 1.31, "Au": -0.95, "Sn": 0.55}, "charges_of_unlike_sites_e": {"Sn1": 0.47, "Sn2": 0.58}, "mean_basin_volumes_Å3": {"Ba": 26.0, "Au": 28.8, "Sn": 25.4}}, "ground_state": {"method": "r²SCAN", "program": "our DFT code", "energy_above_hull_meV_per_atom": 132, "magnetic_order": "none"}, "run_times": {"this_property": ["Our DFT code, r²SCAN single point with Bader charges (15 atoms, 245 k-points): 18 s on 16 vCPUs (Intel Xeon)."]}}